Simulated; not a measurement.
{"formula": "Zr2Pd3Cu", "space_group": "P4mm", "property": "surface energy and work function", "of": {"face": "(1 0 0)", "terminations": ["ZrPdCu, with ZrPd2 at 1.72 Å beneath it as cut", "ZrPd2, with ZrPdCu at 1.72 Å beneath it as cut"]}, "method": {"name": "r²SCAN on a slab", "program": "dft", "known_error": "In our r²SCAN tests, work functions were 0.2 eV too low on average and up to 0.7 (37 faces of 16 crystals), and five elements' mean surface energies within 21% of measurement; compounds' are untested."}, "notes": ["The surface stress is rough: in our test on one face of a metal, it went from 0.8 to 1.9 N/m with the mesh and the thickness.", "The slab's two sides differ, so its energy and stress are their means, and any pair of numbers is in the order of the terminations.", "The slab is bare and stoichiometric. A learned potential (PET-OMat) chose its cut and starting positions, from which r²SCAN relaxed it, with its middle held. A reconstruction may have been missed, and no other thickness was tried."], "structure": {"cell": {"a": 3.435, "c": 8.52}, "sites": [["Zr", "1a", 0, 0, 0], ["Zr", "1b", 0.5, 0.5, 0.4996], ["Pd", "1a", 0, 0, 0.3227], ["Pd", "1a", 0, 0, 0.6605], ["Pd", "1b", 0.5, 0.5, 0.8474], ["Cu", "1b", 0.5, 0.5, 0.17]], "relaxed_in": "r²SCAN", "starting_structure": "a calculated one from the Open Quantum Materials Database", "slab": {"atoms": 30, "thickness_A": 17.2, "surface_cell": {"a": 3.43, "b": 8.52, "gamma": 90.0}}}, "values": {"mean_surface_energy_J_per_m2": 2.15, "work_function_eV": [3.79, 3.98], "mean_tensile_surface_stress_averaged_over_directions_N_per_m": 1.1, "outer_atoms_move_out_from_slab_middle_A": [{"Zr": -0.17, "Pd": -0.06, "Cu": -0.16}, {"Zr": -0.11, "Pd": {"least": -0.25, "greatest": -0.1}}]}, "ground_state": {"method": "r²SCAN", "program": "dft", "energy_above_hull_meV_per_atom": 0, "magnetic_order": "none"}, "notes_on_the_results": {"notes": ["The cut breaks 20.5 Zr–Pd (2.75 to 2.86 Å), 6.8 Pd–Cu (2.76 Å), 6.8 Pd–Pd (2.90 Å), 6.8 Zr–Cu (2.83 Å) and 6.8 Zr–Zr (3.43 Å) bonds per nm², for the two new faces together.", "Another cut of this face gives 2.17 J/m²."]}, "run_times": {"this_property": ["The learned potential PET-OMat, first guess at the structure, which DFT may not use (6 atoms): 8 s on 4 vCPUs (Intel Xeon).", "The learned potential PET-OMat, screening and relaxations of candidate slabs, 3 runs (at most 112 atoms): from 21 s (1 face) to 2.3 min (14 faces) on 16 vCPUs, summing to 3.6 min.", "r²SCAN relaxation in a fixed cell (30 atoms, 40 k-points, cell with vacuum, 4 steps): 64 s on 16 vCPUs (AMD EPYC).", "r²SCAN single point (30 atoms, 84 k-points, cell with vacuum): 72 s on 16 vCPUs (AMD EPYC).", "r²SCAN single point, 2 runs (6 atoms): 83 s (2,268 k-points) and 87 s (2,048 k-points) on 4 vCPUs.", "r²SCAN relaxation in a fixed cell, 3 runs (cell with vacuum): from 14 s (12 atoms, 121 k-points, 4 steps) to 3.2 min (60 atoms, 33 k-points, 5 steps) on 16 vCPUs (Intel Xeon), summing to 5.9 min.", "r²SCAN single point, 2 runs: 91 s (12 atoms, 256 k-points, cell with vacuum) and 1.8 min (6 atoms, 2,128 k-points) on 4 vCPUs (Intel Xeon).", "r²SCAN single point, 3 runs: from 73 s (12 atoms, 1,216 k-points) to 5.9 min (60 atoms, 64 k-points, cell with vacuum) on 16 vCPUs (Intel Xeon), summing to 9.4 min.", "Together these used 6.1 vCPU-hours.", "These runs were for 4 cuts of its faces together."]}}